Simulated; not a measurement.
{"formula": "NaCu2HgF8", "space_group": "I422", "property": "band gap", "method": {"name": "HSE06, without phonons or spin–orbit coupling", "program": "The DFT code, with its own PAW data", "known_error": "In our tests on 44 magnetic insulators of 3d metals, HSE06 missed the measured gap, mostly an edge of absorption, by 0.7 eV on average, and was usually too wide."}, "notes": ["HSE06 can hold up moments and open a false gap in a compound of more than divalent copper that is really a metal.", "HSE06 with spin–orbit coupling isn't set up here for magnets.", "Spin–orbit coupling, which is left out, may change this gap.", "The remaining notes are on the crystal's structure and ground state.", "Without a U, r²SCAN can turn an insulating oxide or halide with moments into a metal.", "r²SCAN can give a metal moments that are too large, or that the real one lacks, and can choose the wrong order."], "values": {"band_gap_eV": 0.24, "gap_type": null, "least_direct_gap_eV": null, "band_gap_with_spin_orbit_eV": null, "sizes_of_the_largest_moments_within_atomic_spheres_μB": {"Cu": 0.81}}, "structure": {"cell": {"a": 5.401, "c": 10.186}, "sites": [["Na", "2a", 0, 0, 0], ["Cu", "4d", 0, 0.5, 0.25], ["Hg", "2b", 0, 0, 0.5], ["F", "16k", 0.1707, 0.3279, 0.6259]], "relaxed_in": "r²SCAN", "starting_structure": "a calculated one, made by putting other elements into a structure from the Materials Project or the Crystallography Open Database and relaxing it with the learned potential PET-OMat"}, "ground_state": {"method": "r²SCAN", "program": "dft", "energy_above_hull_meV_per_atom": 31, "band_gap_eV": 0.0, "band_gap_with_spin_orbit_eV": 0.0, "magnetic_order": "ferromagnetic"}, "notes_on_the_results": {"notes": ["By itself the majority spin has a gap of 0.24 eV, and the minority spin one of 1.25.", "The band edges were sought over the whole zone, but the least direct gap wasn't.", "HSE06's state is the lowest that the DFT code found in a search among other orbitals, spin states and valences, in the ground state's cell and magnetic order.", "It lies 2.3 meV per atom below the state that HSE06 reaches without a search, which has no gap.", "Atoms of Cu whose moments are alike in size in r²SCAN, at about 0.40 μB, have from 0.01 to 0.81 μB in it.", "Its electrons have less symmetry than the structure, which wasn't relaxed in that state.", "A distortion would probably widen the gap.", "The search can miss a lower state, and doesn't try orders of the charges or orbitals that need a larger cell.", "The gap is from a k-mesh of 125 points, and changes by under 1% on one of 343.", "The remaining notes are on the crystal's structure and ground state.", "The ground state's Fermi level lies about 0.2 eV above a gap of about 0.6 eV, with 1 electron between them for every 12 atoms, and about 0.3 eV below a gap of about 0.9 eV, with 1 hole between them for every 12 atoms."]}, "run_times": {"this_property": ["HSE06 single point (12 atoms, 5×5×5 k-mesh, spin-polarised): 80 s on 16 vCPUs (Intel Xeon).", "HSE06 search for a lower state of the electrons (12 atoms, 5×5×5 k-mesh, spin-polarised): 19 min on 16 vCPUs (Intel Xeon).", "HSE06 single point with a search for the band edges (12 atoms, 5×5×5 k-mesh, spin-polarised): 77 s on 16 vCPUs (Intel Xeon).", "HSE06 single point with a search for the band edges, on a denser k-mesh (12 atoms, 7×7×7 k-mesh, spin-polarised): 3.2 min on 16 vCPUs (Intel Xeon).", "Together these used 6.5 vCPU-hours."]}}